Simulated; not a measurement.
{"formula": "Zn2SnSiAs4", "space_group": "I-42m", "property": "surface energy and band edges", "of": {"face": "(0 0 1)", "termination": "half a plane of Zn, with 2 As at 1.37 Å beneath it as cut"}, "method": {"name": "r²SCAN on a slab, with HSE06 for the band edges that are marked so", "program": "dft", "known_error": "In our tests on ten faces, ionisation energies were on average 0.4 eV off in HSE06 and 0.8 in r²SCAN, and up to 1.1 and 1.7 too low (MgO), and seven faces' affinities 0.3 and 0.4 eV off on average, and up to 0.9 and 1.2; the surface energy is untested."}, "notes": ["The cut leaves half of one plane on each side, and a face that ends in a whole plane can have very different values.", "The cut breaks 12.3 Zn–As (2.44 Å) bonds per nm², for the two new faces together.", "The slab is bare and stoichiometric. A learned potential (PET-OMat) chose its cut and starting positions, from which r²SCAN relaxed it, with its middle held. A reconstruction may have been missed.", "The values leave out spin–orbit coupling."], "caution": "Some of these results are doubtful; see the notes after them.", "structure": {"cell": {"a": 5.702, "c": 11.432}, "sites": [["Zn", "4d", 0, 0.5, 0.25], ["Sn", "2a", 0, 0, 0], ["Si", "2b", 0, 0, 0.5], ["As", "8i", 0.2297, 0.2297, 0.3697]], "relaxed_in": "r²SCAN", "starting_structure": "a calculated one from the Alexandria database", "slab": {"atoms": 32, "thickness_A": 22.9, "surface_cell": {"a": 5.7, "b": 5.7, "gamma": 90.0}}}, "values": {"surface_energy_J_per_m2": 0.61, "ionisation_energy_eV": 4.5, "electron_affinity_eV": 4.12, "ionisation_energy_hse06_eV": 4.66, "electron_affinity_hse06_eV": 3.91, "gap_at_face_eV": 0.38, "tensile_surface_stress_averaged_over_directions_N_per_m": 0.3, "outer_atoms_move_out_from_slab_middle_A": {"Zn": -1.07}}, "ground_state": {"method": "r²SCAN", "program": "dft", "energy_above_hull_meV_per_atom": 15, "magnetic_order": "none"}, "notes_on_the_results": {"notes": ["Relaxing moves Zn atoms by up to 1.1 Å, so the values are of a face that has rearranged, and may no longer end as it was cut.", "The remaining notes are on the crystal's structure and ground state.", "In r²SCAN, a gap as narrow as this crystal's is often half the real one, or less."]}, "run_times": {"this_property": ["The learned potential PET-OMat, first guess at the structure, which DFT may not use (8 atoms): 9 s on 4 vCPUs (Intel Xeon).", "The learned potential PET-OMat, screening and relaxations of candidate slabs, 3 runs (at most 128 atoms): from 44 s (1 face) to 5.8 min (13 faces) on 16 vCPUs (AMD EPYC), summing to 7.5 min.", "r²SCAN relaxation in a fixed cell, 11 runs (cell with vacuum): from 14 s (24 atoms, 16 k-points, 4 steps) to 85 s (24 atoms, 16 k-points, 15 steps) on 16 vCPUs, summing to 9.0 min.", "r²SCAN single point, 11 runs: from 13 s (8 atoms, 150 k-points) to 2.0 min (8 atoms, 1,040 k-points) on 4 vCPUs (AMD EPYC), summing to 7.3 min.", "r²SCAN single point, 14 runs (cell with vacuum): from 11 s (32 atoms, 25 k-points) to 86 s (32 atoms, 80 k-points) on 16 vCPUs (AMD EPYC), summing to 9.5 min.", "r²SCAN single point with band energies, 4 runs (cell with vacuum): from 32 s (32 atoms, 25 k-points, bands at 28 k-points) to 2.4 min (64 atoms, 15 k-points, bands at 18 k-points) on 16 vCPUs (AMD EPYC), summing to 5.8 min.", "r²SCAN single point with band energies, 2 runs (8 atoms, bands at 1 k-point): 7 s (75 k-points) and 11 s (5×5×5 k-mesh) on 4 vCPUs (AMD EPYC).", "HSE06 single point with band energies (8 atoms, 75 k-points, bands at 2 k-points): 17 s on 16 vCPUs (AMD EPYC).", "HSE06 single point, 5 runs (cell with vacuum): from 54 s (24 atoms, 9 k-points) to 2.8 min (48 atoms, 6 k-points) on 16 vCPUs (AMD EPYC), summing to 7.0 min.", "Together these used 11 vCPU-hours.", "These runs were for 5 cuts of its faces together."]}}